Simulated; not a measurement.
{"formula": "Cs2Ti(IO3)6", "space_group": "R-3", "property": "spin–orbit splittings at the band edges", "method": {"name": "r²SCAN with spin–orbit coupling", "program": "dft", "known_error": "In our tests on 11 semiconductors with no atom heavier than tellurium, r²SCAN's split-off energies were typically 5% under the measured ones (in Carrier and Wei, arXiv:cond-mat/0403409), while its gaps are usually too narrow, and its spin splittings have had only one test against measurement (Sakano et al., arXiv:1205.3005)."}, "notes": ["The bands, and so the gap, were made self-consistent with spin–orbit coupling, with no atom moved.", "The crystal has an inversion, which with time reversal keeps every level twofold, so no band's spins are split.", "Coordinates of k are in the reciprocal axes of the conventional cell.", "The remaining notes are on the crystal's structure and ground state.", "In a wide-gap oxide of Ti, V, Nb, Ta, Mo or W, the gap in r²SCAN is typically 0 to 15% below the measured edge of absorption, by our tests."], "caution": "Some of these results are doubtful; see the notes after them.", "values": {"r²SCAN_gap_without_the_coupling_eV": 3.07, "r²SCAN_gap_with_the_coupling_eV": 3.05, "valence_top_at": "Γ", "conduction_bottom_at": "zone-boundary point k = (0.5, 0.5, 0)", "valence_spin_splitting_meV": 0, "valence_spin_splitting_coefficient_α_eV_Å": 0, "conduction_spin_splitting_meV": 0, "conduction_spin_splitting_coefficient_α_eV_Å": 0}, "structure": {"cell": {"a": 11.715, "c": 11.699}, "sites": [["Cs", "6c", 0, 0, 0.3364], ["Ti", "3a", 0, 0, 0], ["I", "18f", 0.0244, 0.4061, 0.7741], ["O", "18f", 0.0359, 0.5736, 0.3623], ["O", "18f", 0.0468, 0.1492, 0.1016], ["O", "18f", 0.0554, 0.535, 0.1311]], "relaxed_in": "r²SCAN", "starting_structure": "a measured one from the Crystallography Open Database"}, "ground_state": {"method": "r²SCAN", "program": "dft", "energy_above_hull_meV_per_atom": 0, "magnetic_order": "none"}, "notes_on_the_results": {"notes": ["Without the coupling, the conduction edge at the zone-boundary point k = (0.5, 0.5, 0) has three levels within 259 meV. With it, the second pair of levels there lies 117 meV higher than the first, and the third 274 meV higher. The closest fit to one threefold level has a split-off energy of 77 meV. That doesn't count as a value, since unrelated levels can fit an energy so far under their spread by chance.", "Without the coupling, the valence edge isn't a threefold level that lies clear of the other bands, so it gets no split-off energy."]}, "run_times": {"this_property": ["r²SCAN+SOC single point with band energies (27 atoms, 3×3×3 k-mesh, with a search for the band edges over many further k-points): 17 s on 16 vCPUs (AMD EPYC)."]}}